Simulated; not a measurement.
{"formula": "CaMg2As2", "space_group": "P-3m1", "property": "lattice thermal conductivity", "of": {"temperature_K": 600}, "method": {"name": "the phonons' Boltzmann equation with three-phonon, four-phonon and isotope scattering, and wave-like tunnelling between branches, on forces from r²SCAN", "program": "The DFT code, phono3py 4.13 and FourPhonon 1.3, with our own scripts for the force constants", "known_error": "In our test of r²SCAN near 300 K on 44 crystals that are bonded in three dimensions, it lay typically 13% above single crystals' measured values and 50% above polycrystals', and one in ten was off by a factor of 2."}, "notes": ["The conductivity is a mean over directions, for the perfect lattice as it is at 0 K, whether or not that survives to this temperature.", "The force constants were fitted to the forces in 114 randomly displaced supercells, with Born charges found by perturbation theory with r²SCAN.", "The strongest bonds set the cubic forces' share, which says little of a loosely held atom.", "The carriers' medians are weighted by the heat that each mode carries, and that of the free path needn't be the product of the other two. These medians follow whichever modes still carry the heat, so more scattering can raise them.", "Branches are counted from the lowest at each wavevector.", "The phonons' mesh has 2,601 wavevectors, and a listed mode's share of the heat is that of all its equivalent wavevectors together. The modes nearest Γ also stand for the longer waves that the mesh misses, so their shares, and those of the lowest frequencies, depend on the mesh.", "Tunnelling between branches is in the conductivity, and is left out of the shares of the heat and of the medians.", "The grains' walls are taken to scatter every phonon. The values by axis within one grain have the bulk crystal's tunnelling.", "Wavevectors q are in the reciprocal axes of the conventional cell.", "The remaining notes are on the crystal's structure and ground state.", "The gap in r²SCAN is typically 20 to 30% too narrow, by our tests."], "values": {"conductivity_W_per_m_K": 3.2, "conductivity_by_axis_W_per_m_K": {"a": 3.4, "b": 3.4, "c": 2.9}, "isotopically_pure_conductivity_W_per_m_K": 3.3, "conductivity_in_100_nm_grains_W_per_m_K": 2.6, "conductivity_by_axis_within_one_100_nm_grain_W_per_m_K": {"a": 2.8, "b": 2.8, "c": 2.2}, "frequency_below_which_heat_is_carried_in_100_nm_grains_cm-1": {"50%": 91, "90%": 149}, "percent_of_heat_by_the_lowest_three_branches_in_100_nm_grains": 74, "lattice_thermal_diffusivity_mm2_per_s": 1.9, "isochoric_heat_capacity_MJ_per_m3_K": 1.74, "heat_carriers": {"median_free_path_nm": 13, "median_speed_km_per_s": 2.9, "median_lifetime_ps": 4.3, "percent_of_heat_capacity_that_carries_half_the_heat": 2.2}, "frequency_below_which_heat_is_carried_cm-1": {"50%": 80, "90%": 140}, "percent_of_heat_by_frequency_cm-1": {"0 to 20": 3, "20 to 40": 18, "40 to 60": 14, "60 to 80": 14, "80 to 100": 16, "100 to 120": 15, "120 to 140": 9, "140 to 160": 4, "160 to 180": 1, "over 180": 5}, "percent_of_heat_by_branch": {"1": 25, "2": 24, "3": 29, "4": 7, "5": 6, "6": 1, "7 to 15": 7}, "modes_that_carry_the_most_heat": [{"branch": 3, "at": "q = (1/17, 0, 0)", "equivalent_wavevectors": 6, "frequency_cm-1": 30, "speed_km_per_s": 5.6, "lifetime_ps": 19, "percent_of_heat": 2.9}, {"branch": 1, "at": "q = (1/17, 0, 1/9)", "equivalent_wavevectors": 6, "frequency_cm-1": 25, "speed_km_per_s": 3.2, "lifetime_ps": 57, "percent_of_heat": 2.5}, {"branch": 2, "at": "q = (1/17, 0, 1/9)", "equivalent_wavevectors": 6, "frequency_cm-1": 25, "speed_km_per_s": 3.4, "lifetime_ps": 50, "percent_of_heat": 2.4}, {"branch": 3, "at": "q = (0, 1/17, 1/9)", "equivalent_wavevectors": 6, "frequency_cm-1": 41, "speed_km_per_s": 5.4, "lifetime_ps": 16, "percent_of_heat": 2.0}, {"branch": 3, "at": "q = (0, 0, 1/9)", "equivalent_wavevectors": 2, "frequency_cm-1": 27, "speed_km_per_s": 5.2, "lifetime_ps": 40, "percent_of_heat": 1.9}, {"branch": 1, "at": "q = (1/17, 0, 0)", "equivalent_wavevectors": 6, "frequency_cm-1": 17, "speed_km_per_s": 3.3, "lifetime_ps": 33, "percent_of_heat": 1.6}, {"branch": 1, "at": "q = (0, 1/17, 1/9)", "equivalent_wavevectors": 6, "frequency_cm-1": 25, "speed_km_per_s": 3.3, "lifetime_ps": 34, "percent_of_heat": 1.5}, {"branch": 1, "at": "q = (2/17, 0, 1/9)", "equivalent_wavevectors": 6, "frequency_cm-1": 38, "speed_km_per_s": 3.0, "lifetime_ps": 40, "percent_of_heat": 1.1}], "heat_capacity_weighted_anharmonic_linewidth_percent_of_frequency": 2.5, "cubic_forces_at_classical_thermal_displacements_percent_of_harmonic": 26, "four_phonon_percent_of_heat_carrying_phonons_scattering": 12, "tunnelling_percent_of_conductivity": 4}, "structure": {"cell": {"a": 4.347, "c": 7.117}, "sites": [["Ca", "1a", 0, 0, 0], ["Mg", "2d", "1/3", "2/3", 0.3662], ["As", "2d", "1/3", "2/3", 0.7492]], "relaxed_in": "r²SCAN", "starting_structure": "a measured one from the Crystallography Open Database"}, "ground_state": {"method": "r²SCAN", "program": "dft", "energy_above_hull_meV_per_atom": 0, "magnetic_order": "none"}, "notes_on_the_results": {"notes": ["The conductivity would be 17% higher without four-phonon scattering, and 1% lower in the relaxation-time approximation.", "Our own correction for the longest sound waves, which phono3py's mesh samples poorly, gives 7% of the conductivity.", "Tunnelling isn't calculated again for the mean values without four-phonon scattering, with one isotope of each element and in grains, but is held at 0.14 W/(m K).", "By the fitted force constants, the lowest optical mode at Γ is 114 cm⁻¹, moving the atoms mostly perpendicular to c, with 86% of its kinetic energy on As and 14% on Mg; and the lowest mode of the waves that double the cell, at A, is 72 cm⁻¹, moving the atoms mostly perpendicular to c, with 75% of its kinetic energy on As and 25% on Mg.", "A separate calculation of its harmonic spectrum, by frozen waves, found no imaginary mode at its own wavevectors."]}, "run_times": {"this_property": ["Drawing of randomly displaced supercells: 1 s on 4 vCPUs (Intel Xeon).", "r²SCAN single point, 106 runs: from 9 s (20 atoms, 2×2×2 k-mesh) to 33 s (30 atoms, 12 k-points) on 4 vCPUs (AMD EPYC), summing to 35 min.", "r²SCAN single point, 12 runs (30 atoms): from 11 s (16 k-points) to 20 s (3×3×3 k-mesh) on 16 vCPUs (AMD EPYC), summing to 2.9 min.", "r²SCAN DFPT permittivity and Born charges with their ground state (5 atoms, 144 k-points, further k-points of its own for the field's response): 34 s on 4 vCPUs (AMD EPYC 9R45).", "phono3py and FourPhonon, phonon Boltzmann transport with three-phonon scattering and randomly sampled four-phonon processes, after a fit of force constants to given forces (5 atoms, 2,601 three-phonon q-points): 2.9 min on 16 vCPUs (AMD EPYC).", "Together these used 3.9 vCPU-hours."]}}